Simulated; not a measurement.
{"formula": "NiBr2", "space_group": "R-3m", "property": "orbital make-up of the electronic states", "method": {"name": "r²SCAN+U+rVV10 (U = 2.4 eV on Ni), with Löwdin's projections of the states", "program": "our DFT code", "known_error": "In our tests on eleven compounds of Cr to Ni, VASP's U, which acts on other orbitals than our DFT code's, gave the d states 1 to 9 points more of the valence edge, in one made the lowest empty state another band's, and moved the d states' centre up by up to 0.4 eV and the anion's p down by up to 0.6 in the five where those were compared, while another choice of orbitals often changes a share by 10 to 60% of itself."}, "notes": ["Our DFT code projects the states on free atoms' orbitals, made orthogonal by Löwdin's method, and our own script averages over energy, so counts and shares are approximate.", "A shell's centre is the mean energy of the middle 80% of its filled states, over all its element's atoms, and its marks are the means around their 10% and 90% points. Its count includes its share of the bonds, so a formally empty shell has one too.", "Energies are from the valence-band top, and states are counted down to −12 eV, or −17 for Br 4p. A shell may have gaps between its marks, so its centre is a mean and needn't be a level. Weight in a distant band can pull a mark far out, and the centre too.", "The U lowers the filled states of the shell that it acts on and raises the empty ones, so these figures depend on its size.", "The shares of the highest filled and the lowest empty state are means over any states that are degenerate with them. Those within 0.3 eV can differ, since a flatter band nearby can outweigh that state.", "The rest of the states lies in shells that aren't named, such as most elements' outer s, or in no orbital, as between the atoms. Most metals' empty p shells aren't projected on, so their neighbours' counts and shares take in part of that weight.", "These states are calculated without spin–orbit coupling, which would split Br 4p.", "The remaining notes are on the crystal's structure and ground state.", "In our tests on five chlorides and bromides, the gap in r²SCAN with a U was up to 1.5 eV too narrow.", "r²SCAN+U+rVV10 can choose the wrong magnetic order, or give one to a crystal that really has none."], "structure": {"cell": {"a": 3.658, "c": 18.377}, "sites": [["Ni", "3a", 0, 0, 0], ["Br", "6c", 0, 0, 0.2554]], "relaxed_in": "r²SCAN+U+rVV10 (U = 2.4 eV on Ni)", "starting_structure": "a measured one from the Crystallography Open Database"}, "values": {"filled_shells": {"Ni 3d": {"electrons_per_atom": 8.3, "centre_eV": -3.42, "lower_mark_eV": -5.2, "upper_mark_eV": -1.7}, "Br 4p": {"electrons_per_atom": 5.5, "centre_eV": -2.17, "lower_mark_eV": -4.5, "upper_mark_eV": -0.5}}, "shares_within_0.3_eV_of_the_valence_band_top_percent": {"Br 4p": 89, "Ni 3d": 11}, "shares_within_0.3_eV_of_the_conduction_band_bottom_percent": {"Ni 3d": 79, "Br 4p": 19, "the rest": 2}, "shares_of_the_highest_filled_state_percent": {"Br 4p": 88, "Ni 3d": 12}, "shares_of_the_lowest_empty_state_percent": {"Ni 3d": 81, "Br 4p": 16, "the rest": 3}}, "ground_state": {"method": "r²SCAN+U+rVV10", "program": "our DFT code", "energy_above_hull_meV_per_atom": 0, "magnetic_order": "antiferromagnetic"}, "run_times": {"this_property": ["Our DFT code, r²SCAN+U+rVV10 single point with density of states (6 atoms, 8×8×8 k-mesh, 18×18×18 k-mesh for the density of states, spin-polarised): 25 s on 16 vCPUs (AMD EPYC)."]}}